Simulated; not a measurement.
{"formula": "ScSb3S6", "space_group": "P2_1/m", "property": "lattice thermal conductivity", "of": {"temperature_K": 600}, "method": {"name": "the phonons' Boltzmann equation with three-phonon, four-phonon and isotope scattering, and wave-like tunnelling between branches, on forces from r²SCAN+rVV10", "program": "The DFT code, phono3py 4.13 and FourPhonon 1.3, with our own scripts for the force constants", "known_error": "In our tests near 300 K, some in PBEsol, crystals that were too anharmonic for this method or had imaginary modes came out at 0.3 to 4 times the measured value."}, "notes": ["The crystal is taken as perfectly ordered, and any mixing of its elements on one kind of site, as in a solid solution, would usually lower the conductivity, and greatly if their masses differ widely.", "An element's sites are numbered in the order in which the structure lists them.", "Wavevectors q are in the reciprocal axes of the conventional cell.", "The values leave out spin–orbit coupling.", "The remaining notes are on the crystal's structure and ground state.", "Without spin–orbit coupling, a narrow gap in r²SCAN+rVV10 of a compound of Sb, Te, Hg or Tl can be too wide as well as too narrow."], "caution": "Some of these results are doubtful; see the notes after them.", "structure": {"cell": {"a": 10.998, "b": 3.721, "c": 11.532, "beta": 97.74}, "sites": [["Sc", "2e", 0.1814, 0.25, 0.0227], ["Sb", "2e", 0.3367, 0.25, 0.4043], ["Sb", "2e", 0.5734, 0.25, 0.1648], ["Sb", "2e", 0.9869, 0.25, 0.7122], ["S", "2e", 0.1138, 0.25, 0.4342], ["S", "2e", 0.2728, 0.25, 0.7954], ["S", "2e", 0.6306, 0.25, 0.4496], ["S", "2e", 0.6298, 0.25, 0.9667], ["S", "2e", 0.7981, 0.25, 0.8036], ["S", "2e", 0.9544, 0.25, 0.1003]], "relaxed_in": "r²SCAN+rVV10", "starting_structure": "a calculated one from the Alexandria database"}, "values": {"conductivity_W_per_m_K": null}, "ground_state": {"method": "r²SCAN+rVV10", "program": "dft", "energy_above_hull_meV_per_atom": 50, "magnetic_order": "none"}, "notes_on_the_results": {"notes": ["The conductivity isn't settled, since at 600 K the calculated widths of its phonons are on average 11.3% of their frequencies, and we trust this perturbation theory only up to 8%. The fitted force constants give no imaginary phonon.", "Much of the heat would pass by tunnelling between modes, which this method overestimates in a crystal of weakly bound layers, chains or molecules. The solution itself came to 0.81 W/(m K), as a mean over directions. That and the figures below may be far off, and count as no values. In our tests, crystals that were too anharmonic mostly came out at 0.4 to 0.9 times their measured conductivities, but CuI at 4 times. The force constants were fitted to the forces in 70 randomly displaced supercells, with Born charges found by perturbation theory with r²SCAN.", "By direction, the solution came to 0.55 W/(m K) along a, 1.38 along b and 0.48 along c, and its principal values are 0.45, 0.60 and 1.38. The lowest lies 27° from c. The lowest isn't settled, since much of it is tunnelling between modes, which this method overestimates across weakly bound layers or chains. The middle principal value, 0.60, may be too high, since 52% of it is tunnelling between modes, which this method overestimates across weakly bound chains or molecules.", "The heat capacity is 1.74 MJ/(m³ K). In displacements as large as classical thermal motion's, the cubic forces are 26% of the harmonic ones. The strongest bonds set that figure, which says little of a loosely held atom. Over all the modes, most of which carry little heat, the phonons' widths are on average 11.3% of their frequencies. Four-phonon collisions make 18% of the scattering of those that carry the heat.", "Half of the heat is carried by phonons below 38 cm⁻¹, and nine tenths below 131, in a spectrum that reaches 369. Half is carried by free paths of over 5.0 nm, in modes that hold 0.96% of the heat capacity. Half is carried by phonons that are faster than 2.0 km/s, and half by those that live longer than 2.8 ps. These medians follow whichever modes still carry the heat, so more scattering can raise them.", "By frequency, in steps of 25 cm⁻¹ from zero, the shares of the heat are 33, 29, 13, 9, 4, 2, 2, 1, 1 and 0%, with 5% above 250. By branch, counted from the lowest at each wavevector, the first 6 carry 22, 16, 19, 3, 3 and 3%, and the other 54 together 35%.", "These are the 8 modes with the largest shares of the heat on this mesh of 325 wavevectors, each with its number of equivalent wavevectors, its frequency, speed and lifetime, and their joint share: branch 3 at q = (0, 1/13, 0), ×2, 34 cm⁻¹, 4.8 km/s, 9.6 ps, 5.3%; branch 1 at q = (1/5, 0, 0), ×2, 11 cm⁻¹, 2.4 km/s, 21 ps, 2.5%; branch 2 at q = (0, 0, 1/5), ×2, 13 cm⁻¹, 2.2 km/s, 27 ps, 2.5%; branch 3 at q = (0, 1/13, 1/5), ×4, 38 cm⁻¹, 3.7 km/s, 4.4 ps, 2.3%; branch 3 at q = (1/5, 0, 0), ×2, 22 cm⁻¹, 3.6 km/s, 8.2 ps, 2.2%; branch 1 at q = (0, 1/13, 1/5), ×4, 20 cm⁻¹, 2.3 km/s, 11 ps, 2.1%; branch 1 at q = (0, 0, 1/5), ×2, 12 cm⁻¹, 2.8 km/s, 13 ps, 2.0%; branch 1 at q = (1/5, 1/13, 0), ×4, 18 cm⁻¹, 2.1 km/s, 11 ps, 1.9%. The modes nearest Γ also stand for the longer waves that the mesh misses, so their shares, and those of the lowest frequencies, depend on the mesh. The four-phonon rates are sampled at random, so the lifetime and share of a mode that is scattered mostly that way can be far off.", "It would be 16% higher without four-phonon scattering, the same with one isotope of each element, and 1% lower by relaxation times, which treat every collision as resisting the flow. Tunnelling between modes gives 42% of it, or 0.34 W/(m K), which is left out of the shares of the heat above. Our own correction for the longest sound waves, which phono3py's mesh samples poorly, gives 9% of the conductivity. In grains of 100 nm, whose walls scatter every phonon, it is 0.75 W/(m K), or 93% as much. That includes 0.34 W/(m K) of tunnelling, which was calculated again with the walls' scattering added to the modes' widths. Of the heat in those grains, tunnelling aside, half is carried below 42 cm⁻¹ and nine tenths below 147, and the lowest three branches carry 51%. Tunnelling isn't calculated again for the mean values without four-phonon scattering and with one isotope of each element, but is held at 0.34 W/(m K).", "By the fitted force constants, the lowest optical mode at Γ is 35 cm⁻¹, moving the atoms mostly along b, with 91% of its kinetic energy on Sb (85% on Sb3); and the lowest mode of the waves that double the cell, at q = (1/2, 0, 0), is 24 cm⁻¹, with 67% of its kinetic energy on Sb (32% on Sb2 and 25% on Sb1) and 31% on S (11% on S3). Under 40 cm⁻¹ the fit can be off by tens of cm⁻¹, and can hide a weak instability. A mode can be low because its atoms are heavy, so these shares needn't show which atom is held most loosely.", "At 600 K its phonons are strongly damped. Heat then also shifts their frequencies, which is left out, and can change the value by a third or more.", "A separate calculation of its harmonic spectrum, by frozen waves, found no imaginary mode at its own wavevectors."]}, "run_times": {"this_property": ["Drawing of randomly displaced supercells: 1 s on 4 vCPUs (Intel Xeon).", "r²SCAN+rVV10 single point, 74 runs: from 12 s (80 atoms, 5 k-points) to 67 s (100 atoms, 12 k-points) on 16 vCPUs (AMD EPYC), summing to 32 min.", "r²SCAN DFPT permittivity and Born charges with their ground state (20 atoms, 56 k-points, further k-points of its own for the field's response): 96 s on 16 vCPUs (AMD EPYC).", "phono3py and FourPhonon, phonon Boltzmann transport with three-phonon scattering and randomly sampled four-phonon processes, after a fit of force constants to given forces (20 atoms, 325 three-phonon q-points): 11 min on 16 vCPUs (AMD EPYC).", "Together these used 12 vCPU-hours."]}}